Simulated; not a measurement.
{"formula": "Na3Ni2ScO6", "space_group": "C2/m", "property": "relaxed structure and formation energy", "method": {"name": "r²SCAN+U (U = 2.4 eV on Ni)", "program": "dft", "known_error": "On oxides and halides with a U in our tests, it missed measured formation enthalpies by 0.03 eV per atom and volumes by 1% on average. Its competing phases and elements may have used any of our builds. Put on one zero, their energies agreed within 0.13 meV per atom in nine of ten, but about one magnetic run in fifty ended in another state."}, "notes": ["A learned potential took the relaxation's first steps, and DFT finished it. No distortion of lower symmetry was looked for, except any that an order of spins or orbitals brings, so the crystal may be unstable against one.", "The hull is built from a list of measured and predicted phases of these elements, in the same method. Most of those were relaxed by a learned potential and then loosely by DFT, which in a few left the potential's cell as it was.", "The energies of the metals with a U, and of O₂, F₂ and Cl₂, each have a shift that is fitted to measured formation enthalpies.", "A label such as Na1 counts that element's sites, in the structure's order.", "The formation energy is relative to bcc Na, Ni's fitted energy, hcp Sc (ferromagnetic in r²SCAN, unlike the real metal; the moments lower that metal by about 40 meV per Sc atom) and O₂'s fitted energy.", "Our list of phases has no other structure of this formula, so none was compared.", "Its gap is called direct or indirect in the zone of the magnetic cell, which is twice as large as the crystal's primitive cell and folds its bands.", "In our tests on oxides, the gap in r²SCAN with a U missed measured ones by 0.5 eV on average, and was about as often too wide as too narrow.", "r²SCAN+U can choose the wrong magnetic order, or give one to a crystal that really has none."], "caution": "Some of these results are doubtful; see the notes after them.", "structure": {"cell": {"a": 5.361, "b": 8.772, "c": 5.674, "beta": 109.94}, "sites": [["Na", "2a", 0, 0, 0], ["Na", "4g", 0, 0.3307, 0], ["Ni", "4h", 0, 0.1664, 0.5], ["Sc", "2d", 0, 0.5, 0.5], ["O", "4i", 0.2115, 0, 0.6947], ["O", "8j", 0.2223, 0.3225, 0.7056]], "relaxed_in": "r²SCAN+U (U = 2.4 eV on Ni)", "before_relaxation": {"source": "a calculated one from the Alexandria database", "space_group": "C2/m", "cell": {"a": 5.426, "b": 8.888, "c": 5.75, "beta": 109.94}, "sites": [["Na", "2a", 0, 0, 0], ["Na", "4g", 0, 0.33, 0], ["Ni", "4h", 0, 0.1669, 0.5], ["Sc", "2d", 0, 0.5, 0.5], ["O", "4i", 0.2114, 0, 0.6939], ["O", "8j", 0.2215, 0.3235, 0.7052]]}}, "values": {"formation_energy_eV_per_atom": -1.93, "energy_above_hull_meV_per_atom": 39, "band_gap_eV": 0.82, "gap_is_direct": false, "least_direct_gap_eV": 0.93, "density_g_per_cm3": 4.33, "volume_Å3_per_atom": 10.45, "magnetic_order": "antiferromagnetic", "kind_of_order_is_decided_in_this_method": true, "net_moment_μB_per_formula_unit": 0.0, "dimensions_of_bonding": 3, "is_polar": false, "nearest_neighbours_Å": {"Ni–O": 1.93, "Sc–O": 2.06, "Na–O": 2.26}, "neighbours": {"Na1": "6 O (2 at 2.37 and 4 at 2.39 Å) [NaO₆ octahedron, angles 80 to 100°]", "Na2": "6 O (2 at 2.26, 2 at 2.36 and 2 at 2.40 Å) [NaO₆ octahedron, angles 75 to 107°]", "Ni": "6 O (2 at 1.93, 2 at 1.94 and 2 at 2.18 Å) [NiO₆ octahedron, uneven bonds, angles 83 to 96°]", "Sc": "6 O (4 at 2.06 and 2 at 2.19 Å) [ScO₆ octahedron, angles 82 to 98°]", "O1": "2 Ni at 1.94 Å (97° apart), 1 Sc at 2.19 Å and 3 Na (1 at 2.37 and 2 at 2.40 Å)", "O2": "2 Ni at 1.93 and 2.18 Å, 1 Sc at 2.06 Å and 3 Na (1 at 2.26, 1 at 2.36 and 1 at 2.39 Å)"}, "shortest_distances_of_other_pairs_Å": {"Na–Na": 2.9, "Ni–Ni": 2.92, "Ni–Sc": 2.93, "Na–Sc": 3.17, "Na–Ni": 3.17}, "lowest_mixture_of_other_formulas": [{"formula": "NaNiO2", "space_group": "C2/m", "share_of_atoms": 0.667, "formation_energy_eV_per_atom": -1.359, "structure_is_from": "the Materials Project"}, {"formula": "NaScO2", "space_group": "R-3m", "share_of_atoms": 0.333, "formation_energy_eV_per_atom": -3.188, "structure_is_from": "the Materials Project"}], "energy_above_that_mixture_meV_per_atom": 39}, "notes_on_the_results": {"notes": ["Through its 6 O, each Na shares edges with 6 Na, 4 Ni and 2 Sc, and corners with 4 Ni and 2 Sc. Through its 6 O, Ni shares edges with 6 Na, 3 Ni and 3 Sc, and corners with 6 Na. Through its 6 O, Sc shares edges with 6 Na and 6 Ni, and corners with 6 Na.", "Occupations of the d shells' natural orbitals, out of 1 for each spin, with U = 2.4 eV on Ni: Ni, majority 1.00 × 3, 0.99, 0.62 and minority 1.00 × 2, 0.99, 0.34, 0.23.", "The electrons with a U may settle in several states, and this is the lowest that a search found in this cell."]}, "run_times": {"relaxation_and_ground_state": ["The learned potential PET-OMat, first guess at the structure, which DFT may not use (12 atoms): 7 s on 4 vCPUs (AMD EPYC).", "r²SCAN+U single point, 12 runs: from 8 s (12 atoms, 100 k-points, light settings) to 52 s (12 atoms, 64 k-points, spin-polarised) on 4 vCPUs (Intel Xeon), summing to 5.4 min.", "r²SCAN+U single point, 13 runs (spin-polarised): from 8 s (24 atoms, 48 k-points, light settings) to 38 s (24 atoms, 168 k-points) on 16 vCPUs (Intel Xeon), summing to 3.9 min.", "r²SCAN+U search for the lowest filling of the orbitals, 3 runs (spin-polarised, light settings): from 26 s (24 atoms, 12 k-points) to 63 s (12 atoms, 3×3×3 k-mesh) on 4 vCPUs (Intel Xeon), summing to 2.4 min.", "r²SCAN+U relaxation (12 atoms, 180 k-points, spin-polarised, 7 steps): 27 s on 16 vCPUs (Intel Xeon).", "r²SCAN+U single point with band energies, 2 runs (24 atoms, 168 k-points, spin-polarised): 32 s (bands at 31 k-points) and 77 s (bands at 157 k-points) on 16 vCPUs (Intel Xeon).", "Together these used 2.2 vCPU-hours."]}}